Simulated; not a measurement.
{"formula": "LaY2P3", "space_group": "Immm", "property": "optical response and colour of a metal", "method": {"name": "r²SCAN", "program": "dft", "known_error": "In our tests on 21 metals, its reflectance near 633 nm missed the measured one by 4 percentage points in the median, but by 19 to 28 in copper, TiN and AuAl₂, and in an earlier test by 38 in VN."}, "notes": ["The spectrum is that of independent particles, without local fields or spin–orbit coupling. The free electrons' damping isn't calculated, but taken as 0.1 eV. The transitions between bands are smeared by 0.1 eV, and their lifetimes, which would smooth peaks and dips, are left out.", "A reflectance is a flat surface's at normal incidence, and the colour is that of its mirror reflection in daylight. They and ε are means over polarisations. The film is free-standing and has that mean ε, and the sunlight is AM1.5G. The sphere is far smaller than the wavelength, and a value for a range is a mean over photon energy. The dip is the lowest clear local minimum from 390 to 750 nm, and its place is only rough.", "r²SCAN misplaces the f levels of La, so the transitions from or to them are unreliable."], "caution": "Some of these results are doubtful; see the notes after them.", "structure": {"cell": {"a": 4.106, "b": 5.834, "c": 12.337}, "sites": [["La", "2a", 0, 0, 0], ["Y", "4i", 0, 0, 0.3339], ["P", "2d", 0.5, 0, 0.5], ["P", "4j", 0.5, 0, 0.1743]], "relaxed_in": "r²SCAN", "starting_structure": "a calculated one from the Alexandria database"}, "values": {"unscreened_plasma_energy_of_free_electrons_eV": null, "polarisation_of_plasmon_and_onset": "none, as they are those of the mean ε", "lowest_plasmon_eV": null, "interband_onset_eV": 0.38, "reflectance_percent": {"450 nm": 34, "550 nm": 33, "633 nm": 35, "650 nm": 36}, "permittivity_at_633_nm": {"ε1": 8.2, "ε2": 9.3}, "dip_in_reflectance": {"wavelength_nm": 520, "reflectance_percent": 32}, "interband_ε2": {"0.5 eV": 2.8, "0.75 eV": 7.8, "1 eV": 8.7, "1.25 eV": 9.0, "1.5 eV": 9.2, "2 eV": 9.1, "3 eV": 8.7, "5 eV": 9.0}, "colour_CIELAB": {"L*": 64, "a*": 2, "b*": 0, "C*": 2}, "sunlight_absorbed_by_an_opaque_piece_percent": 64, "daylight_through_a_10_nm_film_percent": 44, "width_of_hyperbolic_range_eV": 0.0, "absorption_of_a_small_sphere_in_water_um2_per_um3": {"400 to 700 nm": 11, "700 to 1350 nm": 4.2}, "mean_interband_ε2_from_800_to_2500_nm": 8.0}, "ground_state": {"method": "r²SCAN", "program": "dft", "energy_above_hull_meV_per_atom": 27, "magnetic_order": "none"}, "notes_on_the_results": {"notes": ["In this method it is a semimetal, whose few free carriers depend on how the Fermi level is smeared. Their plasma energy comes out about 1.1 eV, which is too rough to count as a value, and the plasmon gets none either.", "Up to 8 eV, the mean ε₂ of the transitions between bands has local peaks of 10 at 1.8 eV, 9.8 at 4.2 eV and 8.7 at 6.2 eV. It first reaches 1 at 0.38 eV.", "The absorption of a small sphere of it in water has no strong, clear peak between 0.5 and 5 eV, but rises to 45 μm² per μm³ by 5 eV. The sphere's plasmon needs ε₁ near −3.5 and a small ε₂.", "From 6.29 eV to 6.41 eV, ε₁ is negative for one polarisation and positive for another. But to count as hyperbolic it has to be larger in size than ε₂ in both, and no such range is 0.05 eV wide. Within that stretch it comes nearest at 6.30 eV, where ε is −0.05 + 8.1i along a, 0.07 + 8.4i along b and −0.03 + 9.0i along c."]}, "run_times": {"this_property": ["r²SCAN single point with independent-particle optics (6 atoms, 432 k-points, 89 bands, k·p interpolation between the k-points): 83 s on 4 vCPUs (Intel Xeon)."]}}